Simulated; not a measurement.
{"material": "amorphous Mg₀.₇Hf₀.₃O₀.₉₅N₀.₂₄ on Si", "family": "amorphous insulators on silicon, germanium and other cubic channels", "design": {"channel": "Si", "host": "Mg", "guest": "Hf", "share": 0.3, "nitrogen": 0.2}, "what": "one periodic stack of amorphous Mg₀.₇Hf₀.₃O₀.₉₅N₀.₂₄ and Si(001), with two interfaces", "formula": "Hf19Mg44N18O71Si88", "method": "A stack is periodic, with two abrupt interfaces on Si(001), and has no native oxide, interlayer, hydrogen or fixed charge. The insulator has just enough extra anions to take the electrons of the faces' cut bonds. The insulator was melted and quenched between the faces by the learned potential PET-MAD, with every mass set to 25 u, under restraints that keep the channel whole, its back bonds free of anions, the anions apart and the film unpolarised. Then r²SCAN relaxed it for up to about eight steps at one k-point, with the channel's inner planes held, and lined up the two sides by the potentials at their atoms. The insulator's edges are medians over 6 cells of the glass alone, which PET-MAD quenched and r²SCAN relaxed. They are from PBE0 with 1/ε∞ of exact exchange, in one snapshot of PET-MAD's zero-point and 300 K vibrations. The channel's edges are HSE06's at r²SCAN's lattice, with the valence edge raised as spin–orbit coupling raises r²SCAN's. The code is our DFT code, but for the channel's lattice and spin–orbit shift and the glass's ε∞, which are VASP's.", "check_against_measurements": {"summary": "This method failed its check, against internal photoemission from one group on 12 channels and photoemission from seven groups on silicon. Between channels, a change in the insulator's conduction edge over the channel's valence edge was 0.68 eV off (root mean square), where 0.5 was allowed and predicting no change gives 0.70. A change of insulator was 0.69 eV off for electrons, against 0.64, and 0.87 for holes, against 0.92. Without silica, both were about twice as far off as predicting no change. Against internal photoemission, the conduction edges of insulators other than silica lay 0.5 eV too low on silicon, on average, and 0.5 eV too high on germanium. Barriers for holes were 0.7 eV too high on average, and Al₂O₃'s and HfO₂'s on silicon 0.9 to 2.3 eV too high. Nine of the alloy channels weren't compared, SiGe among them. The channel's gap, which the barrier for electrons subtracts, is unchecked, as are the density, the permittivity and the bonds.", "properties": {}}, "caveats": ["The potential feels no long-range field, and it sets where the ions near the interface end up, and so the interface's dipole. Melting eight pairs again in r²SCAN moved their mean barriers by up to 0.7 eV, and the standard errors leave that out.", "A stack has a gap if r²SCAN gives it over 0.3 eV at its one k-point. The others are averaged in, and the mean is unsound if they are the majority.", "By our own rule, a cell is partly crystallised if its cations' strongest Bragg peak is over half a perfect crystal's. Glassy ones have 0.15 to 0.4 of it, and some lie between.", "The hybrid's gaps of these glasses can miss those of real films by about 2 eV either way. Silica's is 9.9 eV against a measured 8.9 (Afanas'ev and Stesmans, 2000)."], "against_photoemission": "This very pair wasn't compared. In the check's MgO on Si, the insulator's conduction edge over the channel's valence edge is 0.80 eV below one group's measured value, and the barrier for holes is 0.31 eV above what follows from that group's gap of the insulator. Nitrogen moves the valence edge, and this design may miss by another amount.", "this_stack": {"electron_barrier_ev": 1.071, "hole_barrier_ev": 2.458, "r2scan_gap_at_one_k_point_ev": 0.198}, "mean_of_all_stacks": {"electron_barrier_ev": 1.097, "hole_barrier_ev": 2.432, "percent_with_a_gap": 90.0}, "partly_crystallised": false, "strongest_bragg_peak_of_the_cations": 0.275, "mean_atom_of_the_channel_faces": {"bonds_to_insulator_anions": 1.875, "bonds_to_insulator_cations": 0.125, "bonds_along_the_face": 0.125, "share_with_under_four_bonds": 0.0}, "largest_force_left_ev_angstrom": 0.091, "quench_ps": 14.1, "structure_from_learned_potential": {"lattice_angstrom": [[10.88, 0.0, 0.0], [0.0, 10.88, 0.0], [0.0, 0.0, 31.822]], "sites_fractional": [["Si", 0.0551, 0.0437, 0.4221], ["Si", 0.219, 0.2054, 0.419], ["Si", 0.9892, 0.4746, 0.4278], ["Si", 0.2719, 0.762, 0.4334], ["Si", 0.4747, 0.9743, 0.4305], ["Si", 0.7905, 0.2601, 0.4305], ["Si", 0.5386, 0.5437, 0.4369], ["Si", 0.7301, 0.762, 0.4238], ["Si", 0.126, 0.3704, 0.3822], ["Si", 0.3772, 0.1137, 0.3822], ["Si", 0.1345, 0.8709, 0.3865], ["Si", 0.3806, 0.6223, 0.3885], ["Si", 0.6295, 0.3747, 0.3932], ["Si", 0.8869, 0.1249, 0.3826], ["Si", 0.6147, 0.8835, 0.3801], ["Si", 0.8801, 0.6323, 0.3881], ["Si", 0.0008, 0.252, 0.3392], ["Si", 0.25, 0.9949, 0.3405], ["Si", 0.0028, 0.7516, 0.3433], ["Si", 0.2549, 0.501, 0.3433], ["Si", 0.5042, 0.2537, 0.3452], ["Si", 0.7523, 0.0027, 0.3416], ["Si", 0.4952, 0.7475, 0.3416], ["Si", 0.7514, 0.5004, 0.3458], ["Si", 0.125, 0.125, 0.2992], ["Si", 0.375, 0.375, 0.2992], ["Si", 0.125, 0.625, 0.2992], ["Si", 0.375, 0.875, 0.2992], ["Si", 0.625, 0.125, 0.2992], ["Si", 0.875, 0.375, 0.2992], ["Si", 0.625, 0.625, 0.2992], ["Si", 0.875, 0.875, 0.2992], ["Si", 0.0, 0.0, 0.2564], ["Si", 0.25, 0.25, 0.2564], ["Si", 0.0, 0.5, 0.2564], ["Si", 0.25, 0.75, 0.2564], ["Si", 0.5, 0.0, 0.2564], ["Si", 0.75, 0.25, 0.2564], ["Si", 0.5, 0.5, 0.2564], ["Si", 0.75, 0.75, 0.2564], ["Si", 0.125, 0.375, 0.2137], ["Si", 0.375, 0.125, 0.2137], ["Si", 0.125, 0.875, 0.2137], ["Si", 0.375, 0.625, 0.2137], ["Si", 0.625, 0.375, 0.2137], ["Si", 0.875, 0.125, 0.2137], ["Si", 0.625, 0.875, 0.2137], ["Si", 0.875, 0.625, 0.2137], ["Si", 0.0, 0.25, 0.1709], ["Si", 0.25, 0.0, 0.1709], ["Si", 0.0, 0.75, 0.1709], ["Si", 0.25, 0.5, 0.1709], ["Si", 0.5, 0.25, 0.1709], ["Si", 0.75, 0.0, 0.1709], ["Si", 0.5, 0.75, 0.1709], ["Si", 0.75, 0.5, 0.1709], ["Si", 0.125, 0.125, 0.1282], ["Si", 0.375, 0.375, 0.1282], ["Si", 0.125, 0.625, 0.1282], ["Si", 0.375, 0.875, 0.1282], ["Si", 0.625, 0.125, 0.1282], ["Si", 0.875, 0.375, 0.1282], ["Si", 0.625, 0.625, 0.1282], ["Si", 0.875, 0.875, 0.1282], ["Si", 0.9983, 0.003, 0.0878], ["Si", 0.2506, 0.246, 0.0871], ["Si", 0.9969, 0.5019, 0.084], ["Si", 0.2509, 0.7501, 0.0841], ["Si", 0.4962, 0.9992, 0.0809], ["Si", 0.7442, 0.2557, 0.0833], ["Si", 0.5056, 0.4966, 0.0823], ["Si", 0.7423, 0.7579, 0.0817], ["Si", 0.1247, 0.366, 0.0456], ["Si", 0.3575, 0.1203, 0.0398], ["Si", 0.1208, 0.8811, 0.045], ["Si", 0.3775, 0.6249, 0.0406], ["Si", 0.6247, 0.3705, 0.0328], ["Si", 0.8777, 0.1302, 0.0458], ["Si", 0.6172, 0.8842, 0.0313], ["Si", 0.8744, 0.6323, 0.0403], ["Si", 0.0162, 0.2319, 0.0], ["Si", 0.1972, 0.0218, 0.9956], ["Si", 0.9834, 0.7846, 0.0005], ["Si", 0.2676, 0.4703, 0.0058], ["Si", 0.4616, 0.2532, 0.9939], ["Si", 0.7854, 0.0019, 0.9964], ["Si", 0.5021, 0.7222, 0.9873], ["Si", 0.7345, 0.5375, 0.9932], ["O", 0.2458, 0.7387, 0.8813], ["Hf", 0.7418, 0.9611, 0.7553], ["Mg", 0.3078, 0.673, 0.6842], ["N", 0.9227, 0.6018, 0.7435], ["O", 0.2875, 0.997, 0.8629], ["O", 0.2206, 0.2986, 0.6094], ["Mg", 0.1252, 0.8772, 0.915], ["Mg", 0.8004, 0.4454, 0.7749], ["O", 0.4326, 0.2977, 0.7432], ["O", 0.1243, 0.1454, 0.79], ["Mg", 0.7185, 0.8937, 0.5852], ["O", 0.8628, 0.0099, 0.5398], ["O", 0.9664, 0.3081, 0.9578], ["Mg", 0.5533, 0.4208, 0.532], ["Mg", 0.3824, 0.0259, 0.9287], ["Mg", 0.2827, 0.6438, 0.7894], ["Mg", 0.9075, 0.9277, 0.8442], ["Mg", 0.4555, 0.8877, 0.7567], ["Mg", 0.9567, 0.9787, 0.6709], ["O", 0.0388, 0.023, 0.8799], ["O", 0.9152, 0.704, 0.4994], ["O", 0.6166, 0.6267, 0.9818], ["O", 0.847, 0.8828, 0.71], ["O", 0.6137, 0.8243, 0.7392], ["Mg", 0.2693, 0.852, 0.5666], ["Hf", 0.4422, 0.3103, 0.8973], ["O", 0.6462, 0.7965, 0.539], ["Mg", 0.2832, 0.6118, 0.9255], ["Mg", 0.8677, 0.4156, 0.5081], ["O", 0.4239, 0.0326, 0.635], ["O", 0.3842, 0.7997, 0.8092], ["O", 0.3195, 0.45, 0.8973], ["O", 0.0453, 0.7547, 0.9546], ["O", 0.8953, 0.8793, 0.6198], ["Mg", 0.7983, 0.4643, 0.5825], ["O", 0.2575, 0.7861, 0.6281], ["Mg", 0.0683, 0.7628, 0.6271], ["Hf", 0.2826, 0.1982, 0.7522], ["O", 0.9559, 0.648, 0.6529], ["Mg", 0.9307, 0.6514, 0.9232], ["O", 0.4111, 0.5145, 0.8041], ["Mg", 0.3473, 0.6107, 0.5104], ["Mg", 0.5594, 0.7432, 0.6862], ["O", 0.5436, 0.2769, 0.6502], ["Mg", 0.2019, 0.1407, 0.5694], ["Mg", 0.8026, 0.7741, 0.6585], ["O", 0.6319, 0.7936, 0.6302], ["O", 0.9985, 0.3304, 0.6407], ["Mg", 0.7432, 0.695, 0.7515], ["O", 0.5933, 0.056, 0.7949], ["O", 0.4647, 0.5683, 0.688], ["O", 0.7555, 0.4303, 0.6406], ["Mg", 0.5877, 0.2089, 0.755], ["O", 0.2341, 0.493, 0.5387], ["O", 0.7957, 0.8316, 0.7985], ["Mg", 0.346, 0.3973, 0.5789], ["Mg", 0.5374, 0.7038, 0.5821], ["N", 0.0913, 0.1168, 0.9732], ["Mg", 0.7464, 0.427, 0.9026], ["Mg", 0.7058, 0.0203, 0.4855], ["Mg", 0.8501, 0.2638, 0.6662], ["O", 0.5762, 0.4251, 0.8856], ["Mg", 0.2381, 0.9086, 0.8098], ["O", 0.7183, 0.6325, 0.6884], ["O", 0.0139, 0.0147, 0.4705], ["Hf", 0.4498, 0.0767, 0.8359], ["Hf", 0.2768, 0.9437, 0.6628], ["O", 0.4703, 0.5024, 0.4815], ["N", 0.8406, 0.2834, 0.8762], ["O", 0.7788, 0.1259, 0.6401], ["O", 0.6404, 0.5485, 0.7668], ["O", 0.0914, 0.7991, 0.5601], ["O", 0.2522, 0.943, 0.9549], ["O", 0.3871, 0.8358, 0.7002], ["N", 0.8831, 0.3752, 0.446], ["O", 0.3985, 0.7494, 0.5445], ["Hf", 0.045, 0.3581, 0.5787], ["O", 0.8592, 0.2953, 0.5606], ["Hf", 0.9711, 0.2167, 0.7541], ["O", 0.7169, 0.4957, 0.5285], ["O", 0.7813, 0.1783, 0.4743], ["N", 0.7837, 0.0894, 0.9529], ["O", 0.2602, 0.1111, 0.698], ["O", 0.0684, 0.5016, 0.4713], ["Hf", 0.9653, 0.4135, 0.8519], ["O", 0.6641, 0.3222, 0.7964], ["O", 0.9844, 0.1425, 0.6955], ["O", 0.7846, 0.0357, 0.8701], ["Hf", 0.8685, 0.5286, 0.6871], ["N", 0.6447, 0.6528, 0.4483], ["O", 0.7764, 0.8707, 0.4572], ["N", 0.9708, 0.5171, 0.5588], ["N", 0.7911, 0.5222, 0.8415], ["O", 0.4412, 0.2682, 0.5451], ["O", 0.351, 0.0328, 0.7783], ["Mg", 0.0844, 0.6758, 0.8496], ["O", 0.3698, 0.3744, 0.9834], ["Hf", 0.601, 0.5137, 0.8288], ["O", 0.5753, 0.1806, 0.8675], ["N", 0.0938, 0.2919, 0.8783], ["Mg", 0.0901, 0.483, 0.7576], ["Hf", 0.0546, 0.7432, 0.7369], ["Mg", 0.6449, 0.0691, 0.913], ["Hf", 0.5701, 0.4585, 0.6476], ["Mg", 0.4743, 0.4805, 0.7464], ["O", 0.4361, 0.726, 0.9388], ["O", 0.1055, 0.8008, 0.7956], ["Mg", 0.9994, 0.9566, 0.5794], ["N", 0.1961, 0.628, 0.7311], ["Mg", 0.9211, 0.8787, 0.4934], ["N", 0.1244, 0.052, 0.6222], ["N", 0.4741, 0.1825, 0.9451], ["O", 0.6328, 0.0812, 0.7132], ["Mg", 0.4584, 0.1029, 0.5768], ["O", 0.9678, 0.3704, 0.7903], ["Mg", 0.4868, 0.8632, 0.5071], ["O", 0.5834, 0.6883, 0.8543], ["N", 0.8464, 0.1069, 0.782], ["N", 0.3444, 0.2367, 0.8421], ["Mg", 0.181, 0.368, 0.496], ["Hf", 0.7424, 0.1806, 0.8328], ["Mg", 0.2751, 0.4256, 0.839], ["O", 0.8519, 0.3505, 0.7197], ["Mg", 0.3922, 0.1508, 0.4985], ["N", 0.3883, 0.854, 0.4472], ["Mg", 0.7798, 0.7112, 0.8454], ["O", 0.189, 0.525, 0.9666], ["O", 0.2153, 0.6985, 0.4765], ["O", 0.5043, 0.9509, 0.8875], ["N", 0.0912, 0.2418, 0.5318], ["Hf", 0.9247, 0.1538, 0.9165], ["O", 0.9343, 0.766, 0.8726], ["O", 0.1484, 0.5324, 0.8154], ["Hf", 0.4357, 0.7831, 0.8726], ["O", 0.1472, 0.3121, 0.7286], ["Hf", 0.597, 0.1046, 0.6526], ["O", 0.8039, 0.5327, 0.947], ["Hf", 0.066, 0.6345, 0.5229], ["Mg", 0.7825, 0.1439, 0.579], ["Mg", 0.9471, 0.1517, 0.5063], ["O", 0.3239, 0.0265, 0.5456], ["Hf", 0.1646, 0.1486, 0.852], ["O", 0.28, 0.2513, 0.4636], ["Hf", 0.134, 0.2081, 0.6599], ["Mg", 0.1088, 0.4058, 0.9297], ["N", 0.5277, 0.0349, 0.4762], ["O", 0.0352, 0.5384, 0.8929], ["Mg", 0.732, 0.6675, 0.5068], ["N", 0.5086, 0.5056, 0.5914], ["O", 0.6263, 0.0565, 0.585], ["O", 0.1027, 0.8646, 0.6882], ["O", 0.8702, 0.8773, 0.9872]]}, "structure_after_r2scan": {"lattice_angstrom": [[10.88, 0.0, 0.0], [0.0, 10.88, 0.0], [0.0, 0.0, 31.822]], "sites_fractional": [["Si", 0.0571, 0.041, 0.4231], ["Si", 0.2181, 0.2046, 0.4207], ["Si", 0.9887, 0.4775, 0.4297], ["Si", 0.2739, 0.7627, 0.4353], ["Si", 0.4771, 0.9757, 0.4332], ["Si", 0.7912, 0.2626, 0.4308], ["Si", 0.5373, 0.5462, 0.439], ["Si", 0.7321, 0.7665, 0.427], ["Si", 0.1271, 0.3716, 0.3837], ["Si", 0.3785, 0.116, 0.3835], ["Si", 0.1351, 0.8697, 0.3872], ["Si", 0.3809, 0.6226, 0.3894], ["Si", 0.6281, 0.377, 0.3939], ["Si", 0.8871, 0.1216, 0.3842], ["Si", 0.6155, 0.8857, 0.3814], ["Si", 0.88, 0.6347, 0.3893], ["Si", 0.0005, 0.2521, 0.3409], ["Si", 0.2518, 0.995, 0.3417], ["Si", 0.0024, 0.7516, 0.3437], ["Si", 0.2549, 0.5014, 0.3439], ["Si", 0.5044, 0.2544, 0.3454], ["Si", 0.7522, 0.0031, 0.342], ["Si", 0.4966, 0.7482, 0.343], ["Si", 0.752, 0.5022, 0.3467], ["Si", 0.125, 0.125, 0.2992], ["Si", 0.375, 0.375, 0.2992], ["Si", 0.125, 0.625, 0.2992], ["Si", 0.375, 0.875, 0.2992], ["Si", 0.625, 0.125, 0.2992], ["Si", 0.875, 0.375, 0.2992], ["Si", 0.625, 0.625, 0.2992], ["Si", 0.875, 0.875, 0.2992], ["Si", 0.0, 0.0, 0.2564], ["Si", 0.25, 0.25, 0.2564], ["Si", 0.0, 0.5, 0.2564], ["Si", 0.25, 0.75, 0.2564], ["Si", 0.5, 0.0, 0.2564], ["Si", 0.75, 0.25, 0.2564], ["Si", 0.5, 0.5, 0.2564], ["Si", 0.75, 0.75, 0.2564], ["Si", 0.125, 0.375, 0.2137], ["Si", 0.375, 0.125, 0.2137], ["Si", 0.125, 0.875, 0.2137], ["Si", 0.375, 0.625, 0.2137], ["Si", 0.625, 0.375, 0.2137], ["Si", 0.875, 0.125, 0.2137], ["Si", 0.625, 0.875, 0.2137], ["Si", 0.875, 0.625, 0.2137], ["Si", 0.0, 0.25, 0.1709], ["Si", 0.25, 0.0, 0.1709], ["Si", 0.0, 0.75, 0.1709], ["Si", 0.25, 0.5, 0.1709], ["Si", 0.5, 0.25, 0.1709], ["Si", 0.75, 0.0, 0.1709], ["Si", 0.5, 0.75, 0.1709], ["Si", 0.75, 0.5, 0.1709], ["Si", 0.125, 0.125, 0.1282], ["Si", 0.375, 0.375, 0.1282], ["Si", 0.125, 0.625, 0.1282], ["Si", 0.375, 0.875, 0.1282], ["Si", 0.625, 0.125, 0.1282], ["Si", 0.875, 0.375, 0.1282], ["Si", 0.625, 0.625, 0.1282], ["Si", 0.875, 0.875, 0.1282], ["Si", 0.9981, 0.0036, 0.0878], ["Si", 0.2489, 0.2467, 0.0874], ["Si", 0.9961, 0.5013, 0.0851], ["Si", 0.2507, 0.7504, 0.0853], ["Si", 0.4958, 0.9992, 0.0821], ["Si", 0.7448, 0.2556, 0.0843], ["Si", 0.5045, 0.4978, 0.0831], ["Si", 0.7419, 0.7571, 0.0821], ["Si", 0.1183, 0.3641, 0.0465], ["Si", 0.3584, 0.1192, 0.0414], ["Si", 0.1231, 0.88, 0.0459], ["Si", 0.3741, 0.6252, 0.042], ["Si", 0.6249, 0.3721, 0.0347], ["Si", 0.8755, 0.1303, 0.0461], ["Si", 0.6147, 0.8847, 0.032], ["Si", 0.874, 0.6296, 0.0415], ["Si", 0.0145, 0.2279, 0.0002], ["Si", 0.2012, 0.0189, 0.997], ["Si", 0.9828, 0.782, 0.0031], ["Si", 0.2617, 0.4711, 0.0085], ["Si", 0.4624, 0.2576, 0.9981], ["Si", 0.7839, 0.9989, 0.9981], ["Si", 0.4992, 0.7197, 0.9893], ["Si", 0.7325, 0.5359, 0.9954], ["O", 0.2392, 0.7264, 0.8848], ["Hf", 0.7417, 0.9545, 0.7554], ["Mg", 0.3023, 0.662, 0.6887], ["N", 0.9118, 0.5929, 0.7484], ["O", 0.2933, 0.9671, 0.8557], ["O", 0.22, 0.3016, 0.6116], ["Mg", 0.131, 0.8687, 0.9176], ["Mg", 0.7949, 0.4404, 0.7772], ["O", 0.4326, 0.2885, 0.7459], ["O", 0.1286, 0.1285, 0.7908], ["Mg", 0.7191, 0.8909, 0.5864], ["O", 0.8655, 0.0152, 0.5417], ["O", 0.9673, 0.2999, 0.9573], ["Mg", 0.5513, 0.4212, 0.5351], ["Mg", 0.4174, 0.0116, 0.9444], ["Mg", 0.2813, 0.6267, 0.7909], ["Mg", 0.9215, 0.9137, 0.8397], ["Mg", 0.4484, 0.8745, 0.7538], ["Mg", 0.9704, 0.971, 0.6727], ["O", 0.0493, 0.0113, 0.8834], ["O", 0.9098, 0.6923, 0.4988], ["O", 0.6164, 0.6273, 0.9842], ["O", 0.8541, 0.8769, 0.7113], ["O", 0.6107, 0.8185, 0.7389], ["Mg", 0.2614, 0.8557, 0.5623], ["Hf", 0.4467, 0.2963, 0.8982], ["O", 0.6501, 0.7864, 0.5412], ["Mg", 0.2929, 0.5983, 0.927], ["Mg", 0.831, 0.3689, 0.5072], ["O", 0.4245, 0.0311, 0.6362], ["O", 0.3699, 0.7855, 0.8059], ["O", 0.3167, 0.4319, 0.9005], ["O", 0.0415, 0.7526, 0.9568], ["O", 0.8965, 0.8651, 0.6193], ["Mg", 0.8073, 0.4789, 0.5836], ["O", 0.2241, 0.7927, 0.6235], ["Mg", 0.0409, 0.7186, 0.6132], ["Hf", 0.2833, 0.1881, 0.7514], ["O", 0.9693, 0.6631, 0.6666], ["Mg", 0.9305, 0.6435, 0.9251], ["O", 0.406, 0.4986, 0.8069], ["Mg", 0.3458, 0.6086, 0.5132], ["Mg", 0.5551, 0.7398, 0.6858], ["O", 0.5478, 0.2826, 0.6547], ["Mg", 0.1986, 0.1456, 0.5719], ["Mg", 0.8014, 0.7736, 0.6614], ["O", 0.6326, 0.7894, 0.6313], ["O", 0.0031, 0.3429, 0.6441], ["Mg", 0.7347, 0.6866, 0.7532], ["O", 0.6005, 0.0515, 0.7966], ["O", 0.4618, 0.561, 0.6911], ["O", 0.7594, 0.436, 0.6411], ["Mg", 0.5873, 0.1999, 0.7549], ["O", 0.2317, 0.4899, 0.5413], ["O", 0.7884, 0.8241, 0.7992], ["Mg", 0.3485, 0.3948, 0.5814], ["Mg", 0.5361, 0.7028, 0.5835], ["N", 0.093, 0.1119, 0.9766], ["Mg", 0.7446, 0.4215, 0.9034], ["Mg", 0.714, 0.0264, 0.4871], ["Mg", 0.852, 0.2662, 0.6657], ["O", 0.5733, 0.4194, 0.8871], ["Mg", 0.2276, 0.9068, 0.8], ["O", 0.7156, 0.6265, 0.6894], ["O", 0.0189, 0.0089, 0.4719], ["Hf", 0.4525, 0.0651, 0.8365], ["Hf", 0.2647, 0.9368, 0.6614], ["O", 0.4719, 0.5054, 0.4842], ["N", 0.8385, 0.2755, 0.8774], ["O", 0.7764, 0.1294, 0.6405], ["O", 0.6332, 0.5427, 0.77], ["O", 0.0795, 0.8131, 0.5501], ["O", 0.2597, 0.9447, 0.9557], ["O", 0.3836, 0.8238, 0.6966], ["N", 0.8796, 0.3805, 0.4458], ["O", 0.3986, 0.7512, 0.5456], ["Hf", 0.051, 0.3735, 0.5823], ["O", 0.8621, 0.3095, 0.5663], ["Hf", 0.9708, 0.2098, 0.7545], ["O", 0.7179, 0.4893, 0.53], ["O", 0.7844, 0.1946, 0.4794], ["N", 0.787, 0.0774, 0.9527], ["O", 0.2617, 0.1106, 0.6964], ["O", 0.0692, 0.4996, 0.4734], ["Hf", 0.9627, 0.404, 0.8532], ["O", 0.6698, 0.3092, 0.7956], ["O", 0.9821, 0.1418, 0.6952], ["O", 0.8024, 0.0282, 0.8693], ["Hf", 0.8708, 0.5261, 0.6903], ["N", 0.6397, 0.6596, 0.4503], ["O", 0.7811, 0.8718, 0.461], ["N", 0.9894, 0.5524, 0.574], ["N", 0.7838, 0.5183, 0.8445], ["O", 0.4433, 0.2661, 0.5475], ["O", 0.3592, 0.0256, 0.7755], ["Mg", 0.079, 0.6685, 0.851], ["O", 0.3677, 0.3759, 0.9895], ["Hf", 0.5923, 0.5191, 0.8324], ["O", 0.5797, 0.1671, 0.8696], ["N", 0.0946, 0.28, 0.8769], ["Mg", 0.0821, 0.4788, 0.7605], ["Hf", 0.0426, 0.7395, 0.7362], ["Mg", 0.6605, 0.046, 0.909], ["Hf", 0.5747, 0.4627, 0.6494], ["Mg", 0.4748, 0.4679, 0.7488], ["O", 0.431, 0.7253, 0.942], ["O", 0.0788, 0.8069, 0.7972], ["Mg", 0.0008, 0.9576, 0.5826], ["N", 0.187, 0.6254, 0.735], ["Mg", 0.9303, 0.8715, 0.4984], ["N", 0.1184, 0.0546, 0.6243], ["N", 0.4771, 0.1868, 0.9499], ["O", 0.632, 0.0727, 0.7131], ["Mg", 0.457, 0.094, 0.5775], ["O", 0.9631, 0.3604, 0.792], ["Mg", 0.5005, 0.8498, 0.5062], ["O", 0.5637, 0.6898, 0.8561], ["N", 0.8516, 0.0951, 0.7824], ["N", 0.3458, 0.219, 0.8455], ["Mg", 0.1806, 0.3662, 0.4974], ["Hf", 0.7441, 0.172, 0.8319], ["Mg", 0.2687, 0.4093, 0.8418], ["O", 0.8523, 0.3476, 0.7205], ["Mg", 0.3927, 0.1477, 0.5002], ["N", 0.389, 0.8561, 0.4491], ["Mg", 0.7784, 0.708, 0.8469], ["O", 0.1875, 0.5209, 0.9676], ["O", 0.2181, 0.6977, 0.4784], ["O", 0.5029, 0.9466, 0.8917], ["N", 0.0866, 0.2505, 0.5352], ["Hf", 0.9256, 0.1429, 0.9151], ["O", 0.9314, 0.7578, 0.8744], ["O", 0.1451, 0.5236, 0.8183], ["Hf", 0.4124, 0.7908, 0.8708], ["O", 0.1462, 0.3063, 0.731], ["Hf", 0.5949, 0.1068, 0.6532], ["O", 0.8007, 0.5263, 0.9493], ["Hf", 0.0636, 0.6345, 0.5212], ["Mg", 0.783, 0.1494, 0.5799], ["Mg", 0.9627, 0.1428, 0.5075], ["O", 0.3159, 0.0306, 0.5467], ["Hf", 0.1687, 0.1326, 0.853], ["O", 0.2767, 0.2454, 0.4664], ["Hf", 0.1333, 0.2104, 0.6623], ["Mg", 0.1158, 0.3955, 0.9291], ["N", 0.5333, 0.0324, 0.4794], ["O", 0.0306, 0.5275, 0.8946], ["Mg", 0.7324, 0.6583, 0.5077], ["N", 0.5066, 0.5076, 0.5938], ["O", 0.6276, 0.0549, 0.5856], ["O", 0.1178, 0.8831, 0.6999], ["O", 0.868, 0.8736, 0.9924]]}, "definitions": "The barrier for holes is the channel's valence edge less the insulator's, and that for electrons is the insulator's conduction edge less the channel's. By our own rule, the glass's valence edge passes over one filled level for every 20 anions, which in oxides usually puts it 0.2 to 0.7 eV under the highest, and with nitrogen can put it further. Its conduction edge passes over up to as many empty levels that are spread over fewer than ten atoms.", "run_times": ["r²SCAN and HSE06 on the channel's crystal in our DFT code (8 atoms): 26 s on 16 vCPUs (Intel Xeon).", "melt, quench and vibrations of the glass with PET-MAD, 6 runs (124 atoms): 1,098 to 3,305 s each on 4 vCPUs (AMD EPYC, Intel Xeon).", "r²SCAN relaxation of the glass in our DFT code, 6 runs (124 atoms): 151 to 532 s each on 16 vCPUs (AMD EPYC, Intel Xeon).", "levels of the glass in our DFT code, once with HSE06 and twice with dielectric-dependent PBE0, 6 runs (124 atoms): 414 to 1,135 s each on 16 vCPUs (AMD EPYC, Intel Xeon).", "melt and quench of the insulator on the channel with PET-MAD, 10 runs (240 atoms): 863 to 1,317 s each on 16 vCPUs (AMD EPYC, Intel Xeon).", "r²SCAN relaxation of the stack in our DFT code, 10 runs (240 atoms): 145 to 435 s each on 16 vCPUs (AMD EPYC, Intel Xeon)."]}